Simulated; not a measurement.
{"formula": "Sc3Co2In", "space_group": "P4/mmm", "property": "plasma frequency and Fermi velocity", "method": {"name": "r²SCAN", "program": "The DFT code and BoltzTraP2 26.3.1", "known_error": "In our tests on 28 metals, its plasma frequencies missed the measured ones by 13% in the median and were mostly too high, most of all in the magnets Fe and FeSn, at 1.7 and 2.6 times the measured."}, "notes": ["BoltzTraP2 interpolated the bands from 462 irreducible k-points. The sums over the Fermi surface are at 300 K, without spin–orbit coupling. The plasma frequency is Drude's, unscreened. All electrons are taken to have one mean free path λ, which isn't calculated. Correlations that make electrons heavier are left out.", "These are the figures of the magnetic order that is given, and can change much with that order.", "The remaining notes are on the crystal's structure and ground state.", "r²SCAN can give a metal moments that are too large, or that the real one lacks, and can choose the wrong order."], "values": {"plasma_frequency_eV": 3.86, "rms_fermi_velocity_1e5_m_per_s": 5.55, "resistivity_times_mean_free_path_1e-16_ohm_m2": 19.7, "lowest_plasma_frequency_eV": 2.86, "highest_plasma_frequency_eV": 4.27, "resistivity_times_mean_free_path_along_best_axis_1e-16_ohm_m2": 15.6, "resistivity_times_mean_free_path_along_worst_axis_1e-16_ohm_m2": 40.9, "spin_polarisation_of_current_percent": 74}, "structure": {"cell": {"a": 3.228, "c": 10.332}, "sites": [["Sc", "1a", 0, 0, 0], ["Sc", "2g", 0, 0, 0.2959], ["Co", "2h", 0.5, 0.5, 0.1569], ["In", "1d", 0.5, 0.5, 0.5]], "relaxed_in": "r²SCAN", "starting_structure": "a calculated one from the Open Quantum Materials Database"}, "ground_state": {"method": "r²SCAN", "program": "dft", "energy_above_hull_meV_per_atom": 0, "magnetic_order": "ferromagnetic"}, "notes_on_the_results": {"notes": ["The plasma frequency is 4.27 eV in the ab plane and 2.86 along c, with a root mean square of 3.86.", "The resistivity times λ is 15.6 × 10⁻¹⁶ Ω m² in the ab plane and 40.9 along c, with a harmonic mean of 19.7.", "The mean plasma frequency is 3.61 eV for the majority spin and 1.38 eV for the minority spin, which add in squares. In these sums the two spins have 0.23 and 0.10 states per eV and atom, with root-mean-square velocities of 6.22 and 3.59 × 10⁵ m/s. With one relaxation time, the current's spin polarisation is 74%, in favour of the majority spin."]}, "run_times": {"this_property": ["r²SCAN single point with band energies, 5 runs (6 atoms, 968 k-points, spin-polarised): from 11 s (bands at 84 k-points) to 16 s (bands at 462 k-points) on 16 vCPUs (AMD EPYC), summing to 68 s.", "BoltzTraP2, band interpolation and Boltzmann transport, 3 runs (6 atoms, 9 bands): from 14 s (84 irreducible k-points) to 16 s (198 irreducible k-points) on 4 vCPUs (AMD EPYC), summing to 44 s.", "Together these used 21 vCPU-minutes."]}}